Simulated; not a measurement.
{"formula": "La2RuC4", "space_group": "Ibam", "property": "optical response and colour of a metal", "method": {"name": "r²SCAN", "program": "dft", "known_error": "In our tests on 21 metals, its reflectance near 633 nm missed the measured one by 4 percentage points in the median, but by 19 to 28 in copper, TiN and AuAl₂, and in an earlier test by 38 in VN."}, "notes": ["The spectrum is that of independent particles, without local fields or spin–orbit coupling. The free electrons' damping isn't calculated, but taken as 0.1 eV. The transitions between bands are smeared by 0.1 eV, and their lifetimes, which would smooth peaks and dips, are left out.", "A reflectance is a flat surface's at normal incidence, and the colour is that of its mirror reflection in daylight. They and ε are means over polarisations. The film is free-standing and has that mean ε, and the sunlight is AM1.5G. The sphere is far smaller than the wavelength, and a value for a range is a mean over photon energy.", "r²SCAN misplaces the f levels of La, so the transitions from or to them are unreliable.", "The lowest plasmon is taken as the first energy at which ε₁ rises through zero with an ε₂ under 2, or under 5 if that zero is sharp. The strongest peak of energy loss can lie far higher. Over 8 eV ε₁ often grazes zero, so the plasmon can be many eV wide, and another zero could have counted. Its energy hasn't been tested against measurement."], "values": {"unscreened_plasma_energy_of_free_electrons_eV": 1.74, "least_unscreened_plasma_energy_over_polarisations_eV": 1.08, "polarisation_of_plasmon_and_onset": "along a", "lowest_plasmon_eV": 13.5, "interband_onset_eV": null, "reflectance_percent": {"450 nm": 38, "550 nm": 43, "633 nm": 41, "650 nm": 41}, "permittivity_at_633_nm": {"ε1": 8.7, "ε2": 13}, "interband_ε2": {"0.5 eV": 17, "0.75 eV": 24, "1 eV": 20, "1.25 eV": 15, "1.5 eV": 13, "2 eV": 13, "3 eV": 12, "5 eV": 7.0}, "colour_CIELAB": {"L*": 71, "a*": -4, "b*": 4, "C*": 6}, "sunlight_absorbed_by_an_opaque_piece_percent": 57, "daylight_through_a_10_nm_film_percent": 30, "width_of_hyperbolic_range_eV": 0.0, "absorption_of_a_small_sphere_in_water_um2_per_um3": {"400 to 700 nm": 14, "700 to 1350 nm": 5.7}, "mean_interband_ε2_from_800_to_2500_nm": 18}, "structure": {"cell": {"a": 7.919, "b": 10.237, "c": 5.466}, "sites": [["La", "8j", 0.152, 0.3497, 0], ["Ru", "4a", 0, 0, 0.25], ["C", "8j", 0.1687, 0.0729, 0], ["C", "8j", 0.1714, 0.6203, 0]], "relaxed_in": "r²SCAN", "starting_structure": "a calculated one from the Alexandria database"}, "ground_state": {"method": "r²SCAN", "program": "dft", "energy_above_hull_meV_per_atom": 19, "magnetic_order": "none"}, "notes_on_the_results": {"notes": ["The free electrons' plasma energy is 1.74 eV (2.5 along a, 1.1 along b and 1.3 along c). The plasmon is given for light polarised along a, where the crystal conducts best. That polarisation's ε₁ first rises through zero at 0.37 eV, but with an ε₂ of 20 that is too damped to count as a plasmon. The lowest zero that is sharp, or has little loss, is the plasmon at 13.50 eV.", "Up to 8 eV, the mean ε₂ of the transitions between bands has local peaks of 24 at 0.8 eV and 15 at 2.3 eV. For light polarised along a, the ε₂ of the transitions between bands is already over 1 at 0.3 eV, the lowest energy that is looked at, so no onset is given. A clear window, in which it stays under 1 just above the plasmon, is looked for only where the plasmon lies under 5 eV.", "At 633 nm, depending on the polarisation, it reflects 43% along a, 39% along b and 41% along c, a contrast of 3 points by the unrounded values.", "The absorption of a small sphere of it in water has no strong, clear peak between 0.5 and 5 eV, but rises to 46 μm² per μm³ by 5 eV. The sphere's plasmon needs ε₁ near −3.5 and a small ε₂.", "From 2.94 eV to 4.57 eV, ε₁ is negative for one polarisation and positive for another, and that is the widest of several such stretches. But to count as hyperbolic it has to be larger in size than ε₂ in both, and no such range is 0.05 eV wide. Within that stretch it comes nearest at 3.24 eV, where ε is −5.5 + 12i along a, 4.2 + 6.6i along b and 5.1 + 7.9i along c."]}, "run_times": {"this_property": ["r²SCAN single point with independent-particle optics (14 atoms, 288 k-points, 125 empty bands, k·p interpolation between the k-points): 46 min on 4 vCPUs (AMD EPYC)."]}}